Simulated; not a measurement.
{"formula": "KNdS2", "space_group": "R-3m", "property": "relaxed structure and formation energy", "method": {"name": "r²SCAN+rVV10", "program": "our DFT code", "known_error": "On compounds with a large volume per atom in our tests, it missed measured formation enthalpies by 0.06 eV per atom and volumes by 1.7% on average. Its competing phases and elements may have used any of our builds. Put on one zero, their energies agreed within 0.13 meV per atom in nine of ten, but about one magnetic run in fifty ended in another state."}, "notes": ["A learned potential took the relaxation's first steps, and DFT finished it. No distortion of lower symmetry was looked for, except any that an order of spins or orbitals brings, so the crystal may be unstable against one.", "The hull is built from a list of measured and predicted phases of these elements, in the same method. Most of those were relaxed by a learned potential and then loosely by DFT, which in a few left the potential's cell as it was.", "The formation energy is relative to bcc K, double hcp Nd and orthorhombic S₈.", "Nd is calculated as trivalent, with its 4f electrons held in the core, so their moment and levels are left out. Its PAW file is pslibrary's, regenerated with an added f projector that was set by agreement with VASP.", "Holding 4f in the core leaves false steps in formation energy from one lanthanide to the next. The energy above the hull mostly cancels these steps. A frozen 4f shell overstates the lanthanides' contraction. In our r²SCAN tests against measured cells, insulators' volumes were typically 2% too large with Pr or Nd and 1 to 2% too small with Dy to Tm, against 0.5% too large with Y, La or Lu.", "The gap in r²SCAN+rVV10 is usually too narrow, but the 4f levels that are left out, above all Pr's and Tb's, can really lie inside a wide gap, and make the real one narrower still."], "caution": "Some of these results are doubtful; see the notes after them.", "values": {"formation_energy_eV_per_atom": -2.15, "energy_above_hull_meV_per_atom": 0, "band_gap_eV": 2.53, "gap_is_direct": false, "least_direct_gap_eV": 3.01, "density_g_per_cm3": 3.74, "volume_Å3_per_atom": 27.43, "magnetic_order_without_4f_moments": "none", "dimensions_of_bonding": 3, "is_polar": false, "nearest_neighbours_Å": {"Nd–S": 2.86, "K–S": 3.2}, "neighbours": {"K": "6 S at 3.20 Å [KS₆ octahedron, angles 81 to 99°]", "Nd": "6 S at 2.86 Å [NdS₆ octahedron, angles 86 to 94°]", "S": "3 Nd at 2.86 Å and 3 K at 3.20 Å"}, "lowest_mixture_of_other_formulas": [{"formula": "Nd2S3", "space_group": "Pnma", "share_of_atoms": 0.625, "formation_energy_eV_per_atom": -2.419, "structure_is_from": "the Materials Project"}, {"formula": "K2S", "space_group": "Fm-3m", "share_of_atoms": 0.375, "formation_energy_eV_per_atom": -1.27, "structure_is_from": "the Materials Project"}], "energy_above_that_mixture_meV_per_atom": -162}, "measured": ["Measured at 301 K: a = 4.163 Å and c = 21.900 Å (Havlák et al., Acta Crystallographica C, 2015; COD 2020009). The relaxed volume is 0.1% larger. In the measured cell, the relaxed fractional coordinates put every atom within 0.03 Å of its measured place.", "Measured: volume 27.39 Å³/atom (301 K, diffraction)."], "structure": {"cell": {"a": 4.17, "c": 21.857}, "sites": [["K", "3a", 0, 0, 0], ["Nd", "3b", 0, 0, 0.5], ["S", "6c", 0, 0, 0.237]], "relaxed_in": "r²SCAN+rVV10", "before_relaxation": {"source": "a measured one from the Crystallography Open Database", "space_group": "R-3m", "cell": {"a": 4.163, "c": 21.9}, "sites": [["K", "3a", 0, 0, 0], ["Nd", "3b", 0, 0, 0.5], ["S", "6c", 0, 0, 0.2359]]}}, "notes_on_the_results": {"notes": ["Through its 6 S, Nd shares edges with 6 Nd. That count leaves out K.", "Learned potentials relaxed some other structures of this formula and put them higher, and DFT didn't calculate them, so one may still be lower. The nearest is in space group P6_3/mmc, and is estimated to lie about 10 meV per atom higher.", "The relaxed crystal is itself among the listed phases, one from the Materials Project, and the Materials Project or the COD lists a sample in its space group.", "No moments survive from a start with parallel spins.", "The band gap is indirect, from Γ to the zone-boundary point k = (0, 0.5, 1). The least direct gap lies at the zone-boundary point k = (0, 0.5, 1). Here k is in the reciprocal axes of the conventional cell."]}, "run_times": {"relaxation_and_ground_state": ["The learned potential PET-OMat, first guess at the structure, which DFT may not use (4 atoms): 6 s on 4 vCPUs (AMD EPYC).", "Our DFT code, r²SCAN+rVV10 single point, 2 runs (4 atoms): 5 s (108 k-points, spin-polarised) and 7 s (392 k-points) on 4 vCPUs (AMD EPYC).", "Our DFT code, r²SCAN+rVV10 relaxation (4 atoms, 108 k-points, 5 steps): 7 s on 4 vCPUs (AMD EPYC).", "Our DFT code, r²SCAN+rVV10 single point with band energies, 2 runs (4 atoms, 108 k-points): 5 s (bands at 68 k-points) and 5 s (bands at 8 k-points) on 4 vCPUs (AMD EPYC).", "Together these used 2.3 vCPU-minutes."]}}